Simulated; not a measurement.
{"formula": "CrF5", "space_group": "Pnma", "property": "magnetic ordering temperature, exchange couplings and magnons", "method": {"name": "r²SCAN+U+rVV10 (U = 1 eV on Cr) fit to collinear orders' energies, with a classical Monte Carlo", "program": "The DFT code and UppASD 6.0.2", "known_error": "On oxides and fluorides with a U it was mostly too low, and came within a quarter of the measured ordering temperature for 7 of 9 in our first test but only 1 of 11 in a second, where it gave 0.1 to 2 times the measured one, and it was far too high for a ferromagnetic iodide."}, "notes": ["These values belong to the calculated collinear order, which may well not be the real one, and another order would have others.", "The couplings are from the energies of collinear orders, with the relaxed crystal held. 15 runs were made, in cells of up to 48 atoms. The k-meshes have 12 to 27 points.", "The model leaves out anisotropy, which can hold a collinear order against a small gain.", "The Curie–Weiss temperature is much rougher than an ordering temperature, and can have the wrong sign where couplings compete.", "A coupling's neighbours are the number of such pairs that an atom of its first site has, on average.", "With the same couplings, quantum spins S would have mean-field and Curie–Weiss temperatures (S + 1)/S times as large as these classical ones.", "With a U the couplings and magnons may still be too strong. Classical spins order too low, which can hide that in the temperature.", "The remaining notes are on the crystal's structure and ground state.", "In our tests on five chlorides and bromides, the gap in r²SCAN with a U was up to 1.5 eV too narrow. We have tested no fluoride, whose gap may be several eV too narrow.", "r²SCAN+U+rVV10 can choose the wrong magnetic order, or give one to a crystal that really has none."], "caution": "Some of these results are doubtful; see the notes after them.", "values": {"neel_temperature_K": null, "mean_field_temperature_K": null, "curie_weiss_temperature_K": -4.2, "model_keeps_the_order": false, "magnon_bandwidth_meV": null, "mean_spins_with_what_they_induce_μB": {"Cr": 1.0}, "chief_couplings": [{"pair": "Cr–Cr", "distance_Å": 3.74, "neighbours": 2, "spins": "opposed", "J_meV": -0.57}, {"pair": "Cr–Cr", "distance_Å": 4.86, "neighbours": 2, "spins": "opposed", "J_meV": 0.06}, {"pair": "Cr–Cr", "distance_Å": 5.01, "neighbours": 2, "spins": "opposed", "J_meV": -0.04}, {"pair": "Cr–Cr", "distance_Å": 5.31, "neighbours": 2, "spins": "parallel", "J_meV": -0.1}, {"pair": "Cr–Cr", "distance_Å": 5.51, "neighbours": 4, "spins": "parallel", "J_meV": 0.01}, {"pair": "Cr–Cr", "distance_Å": 5.63, "neighbours": 2, "spins": "opposed", "J_meV": 0.08}, {"pair": "Cr–Cr", "distance_Å": 7.55, "neighbours": 4, "spins": "parallel", "J_meV": 0.0}]}, "structure": {"cell": {"a": 5.31, "b": 7.984, "c": 7.598}, "sites": [["Cr", "4c", 0.2636, 0.25, 0.077], ["F", "4c", 0.0854, 0.25, 0.3012], ["F", "4c", 0.4272, 0.25, 0.8843], ["F", "4c", 0.4816, 0.25, 0.53], ["F", "8d", 0.2242, 0.5401, 0.614]], "relaxed_in": "r²SCAN+U+rVV10 (U = 1 eV on Cr)", "starting_structure": "a guess, made by putting other elements into another crystal's structure, and relaxing or resizing it with learned potentials"}, "ground_state": {"method": "r²SCAN+U+rVV10", "program": "dft", "energy_above_hull_meV_per_atom": 15, "magnetic_order": "antiferromagnetic", "kind_of_order_is_decided_in_this_method": false}, "notes_on_the_results": {"notes": ["They are fitted to E = −Σ J e·e over pairs of unit vectors, so a positive J favours parallel spins. There are 7 couplings, out to 7.6 Å, which take in those of longer bonds. The fit misses the energies by 0.00 meV per spin, where those energies span 1.3 meV per spin. One of the orders lies 0.15 meV per spin below the calculated order.", "All of one atom's couplings add up to: Cr +0.81 meV. In such a sum each counts as positive where it favours this order. In the model, parallel spins lie 0.94 meV per spin above this order, with the structure held.", "Cooled in UppASD, the model ends in a spiral or canted state, 0.15 meV per spin below this order. That gain is 26.4% of the cooled state's energy. In that state the Cr–Cr pairs at 4.86 Å that are opposed in this order have a mean cosine of +0.03, and the Cr–Cr pairs at 5.63 Å that are opposed in this order have a mean cosine of +1.00.", "In a classical Monte Carlo (UppASD) the cooled state orders at 0.95 K, against 4.2 K in mean field. Since that state isn't the collinear order that was calculated, neither of its temperatures is given as a value. In one direction its order has next to no stiffness, since its layers or chains are hardly coupled or since couplings cancel, and a lone layer or chain of such spins never quite orders. So the Monte Carlo's figure is only an estimate: the temperature at which the order spreads across the finite sample that was simulated, or across one of its layers. Whether and where the real crystal orders would depend on its anisotropy and on quantum fluctuations, which are left out.", "The remaining notes are on the crystal's structure and ground state.", "The crystal lies 15 meV per atom above another structure of this formula, one from the Materials Project in space group Pbcm.", "The magnetic order is undecided, since the lowest states are too close to rank with confidence.", "The gap depends on the order: in r²SCAN+U+rVV10 and on the same k-points, another state, with a net moment of 0.5 μB per formula unit, has a gap that is 0.07 eV narrower."]}, "run_times": {"this_property": ["r²SCAN+U+rVV10 single point, 3 runs (24 atoms, 24 k-points, spin-polarised): 46 to 57 s each on 4 vCPUs (Intel Xeon), summing to 2.7 min.", "r²SCAN+U+rVV10 single point, 12 runs (spin-polarised): from 10 s (48 atoms, 12 k-points) to 29 s (48 atoms, 16 k-points) on 16 vCPUs, summing to 3.4 min.", "UppASD, classical Heisenberg Monte Carlo temperature scan with the model's ground state (4 spins and 36 couplings per cell, supercells of some thousands of spins): 66 s on 16 vCPUs (Intel Xeon).", "Together these used 83 vCPU-minutes."]}}